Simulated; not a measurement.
{"formula": "(NH4)2Mg3(SO4)3(OH)2·2H2O", "space_group": "Cmc2_1", "property": "point defect", "of": {"defect": "O vacancy", "site": ["O", "8b", 0.1189, 0.2325, 0.6549]}, "method": {"name": "r²SCAN+rVV10 supercell at one k-point, searched from several starting structures in PBEsol, corrected for its size, and set against HSE06's band edges", "program": "VASP 6.6.1, with our DFT code for the band edges and the permittivity, and pydefect 0.10.1 for the correction", "known_error": "Seven anion vacancies' levels were 0.6 eV from measured ones on average; formation energies were 0.5 eV off for Schottky and Frenkel pairs, nearly all in halides, and a like calculation of neutral oxygen vacancies was 0.8 eV off."}, "notes": ["The remaining notes are on the crystal's structure and ground state.", "The gap in r²SCAN+rVV10 is typically 20 to 30% too narrow, by our tests."], "caution": "Some of these results are doubtful; see the notes after them.", "structure": {"cell": {"a": 17.955, "b": 7.447, "c": 9.773}, "sites": [["N", "8b", 0.1943, 0.0357, 0.0023], ["H", "4a", 0, 0.1958, 0.5068], ["H", "4a", 0, 0.473, 0.7565], ["H", "8b", 0.084, 0.1664, 0.7125], ["H", "8b", 0.1631, 0.2575, 0.7113], ["H", "8b", 0.1571, 0.0532, 0.5458], ["H", "8b", 0.219, 0.0207, 0.4177], ["H", "8b", 0.1677, 0.1528, 0.9777], ["H", "8b", 0.2354, 0.059, 0.0731], ["Mg", "4a", 0, 0.1984, 0.26], ["Mg", "8b", 0.085, 0.4602, 0.5432], ["S", "4a", 0, 0.1879, 0.939], ["S", "8b", 0.1725, 0.2994, 0.2694], ["O", "4a", 0, 0.0772, 0.8125], ["O", "4a", 0, 0.0707, 0.0606], ["O", "4a", 0, 0.3074, 0.4555], ["O", "4a", 0, 0.4531, 0.1753], ["O", "8b", 0.0672, 0.3026, 0.9363], ["O", "8b", 0.1136, 0.1605, 0.2592], ["O", "8b", 0.1189, 0.2325, 0.6549], ["O", "8b", 0.1605, 0.4091, 0.3931], ["O", "8b", 0.1711, 0.413, 0.1447], ["O", "8b", 0.2455, 0.209, 0.279]], "relaxed_in": "r²SCAN+rVV10", "starting_structure": "a measured one from the Crystallography Open Database"}, "values": {"host_band_gap_eV": 7.23, "stable_charges": [0], "further_charges_may_be_stable": true, "transition_levels": [], "formation_energy_with_fermi_level_at_valence_band_top_eV": {"0": 1.46}, "formation_energy_with_fermi_level_in_mid_gap_eV": 1.46, "growth_for_these_energies": {"chemical_potentials_from_elements_at_0_K_eV": {"O": -2.34}, "in_equilibrium_with": ["elemental S", "solid Mg(OH)₂ from the Materials Project", "solid MgSO₄·H₂O from the Materials Project", "solid MgSO₄·7H₂O from the Materials Project"]}}, "ground_state": {"method": "r²SCAN+rVV10", "program": "our DFT code", "energy_above_hull_meV_per_atom": 0, "magnetic_order": "none"}, "notes_on_the_results": {"notes": ["Charges from +2 to 0 were calculated, in a supercell of 152 atoms whose images lie 9.7 Å apart. There, at one mean-value k-point, away from Γ, VASP relaxed eight defect structures with PBEsol, and then, with r²SCAN+rVV10, the best at each charge that the defect held. A relaxation stops, often at its first step in the second functional, once it is predicted to gain under 4 meV more in the first or 8 meV in the second, and that gain is counted. One that runs out of steps may have up to 50 meV left. The size correction (after Kumagai and Oba) uses a static permittivity of 5.7 to 8.6 by axis. Of the ten sites that O has, only three were calculated.", "Aligned by the mean electrostatic potential, HSE06's valence-band top lies 0.84 eV below r²SCAN+rVV10's, and its conduction-band bottom 0.48 eV above r²SCAN+rVV10's, whose gap is 5.91 eV with the supercell's settings. Unless it is said below, a deep level stays put while those edges move, so its depth changes by that edge's shift.", "The defect is neutral at every Fermi level, with no level in the gap.", "At a charge of 0, its 2 nearest H (at first 0.98 Å away) move about 0.55 Å inwards.", "By these energies the crystal can't form from H₂, N₂ and O₂ at 1000 K and 1 bar (−0.71 eV for H, −1.03 eV for N and −1.10 eV for O), so the growth that needs the least of those gases is taken, whether or not it is the best.", "It didn't settle on every site, so a lower one may have been missed. No run was made at a negative charge, since the search stops where PBEsol shows no level of the defect's own for more electrons, so such a state isn't ruled out.", "HSE06 often makes so wide a gap too narrow, by a few tenths of an eV or, in the widest, by over 2 eV, so levels may lie further from one edge or both than is given, and one just inside the true gap may be missed. The edges' error also passes into the formation energies of charged states, and of those with a shallow or localised carrier."]}, "run_times": {"this_property": ["Our DFT code, r²SCAN single point, 2 runs (76 atoms): 16 s (3×3×3 k-mesh) and 31 s (72 k-points) on 16 vCPUs (AMD EPYC).", "Our DFT code, r²SCAN single point with band energies, 4 runs (76 atoms): from 21 s (3×3×3 k-mesh, bands at 10 k-points) to 41 s (3×3×3 k-mesh, bands at 34 k-points) on 16 vCPUs, summing to 2.0 min.", "Our DFT code, HSE06 single point with band energies (76 atoms, 12 k-points, bands at 1 k-point): 2.6 min on 32 vCPUs (Intel Xeon).", "Our DFT code, r²SCAN DFPT Γ-point phonons, permittivity and Born charges with their ground state (76 atoms, 3×3×3 k-mesh, further k-points of its own for the field's response): 18 min on 16 vCPUs (Intel Xeon).", "pydefect, finite-size charge corrections, 3 runs: 2 to 3 s each on 4 vCPUs (AMD EPYC), summing to 7 s.", "Its runs, timed or not, include those on the perfect crystal, and any on an element, but not those behind its hull of competing phases."]}}